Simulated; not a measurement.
{"formula": "ZnSnF4", "space_group": "P1", "property": "relaxed structure and formation energy", "method": {"name": "r²SCAN", "program": "dft", "known_error": "On oxides and halides in our tests, it missed measured formation enthalpies by 0.07 eV per atom and volumes by 1% on average. Its competing phases and elements may have used any of our builds. Put on one zero, their energies agreed within 0.13 meV per atom in nine of ten, but about one magnetic run in fifty ended in another state."}, "notes": ["A learned potential took the relaxation's first steps, and DFT finished it. No distortion of lower symmetry was looked for, except any that an order of spins or orbitals brings, so the crystal may be unstable against one.", "The values with spin–orbit coupling rest on a further run, with no atom moved. All the others leave it out.", "The hull is built from a list of measured and predicted phases of these elements, in the same method. Most of those were relaxed by a learned potential and then loosely by DFT, which in a few left the potential's cell as it was.", "A label such as Zn1 counts that element's sites, in the structure's order.", "The formation energy is relative to hcp Zn, grey Sn and F₂ molecules.", "The gap of a halide in r²SCAN is typically 25 to 35% too narrow, by our tests."], "structure": {"cell": {"a": 4.977, "b": 5.552, "c": 7.033, "alpha": 108.06, "beta": 107.65, "gamma": 90.79}, "sites": [["Zn", "1a", 0, 0, 0], ["Zn", "1a", 0.4938, 0.5338, 0.9866], ["Sn", "1a", 0.2299, 0.5837, 0.3873], ["Sn", "1a", 0.7767, 0.1784, 0.5705], ["F", "1a", 0.0343, 0.9417, 0.7019], ["F", "1a", 0.1507, 0.4289, 0.7158], ["F", "1a", 0.261, 0.7843, 0.129], ["F", "1a", 0.3115, 0.3084, 0.1062], ["F", "1a", 0.6678, 0.7489, 0.8743], ["F", "1a", 0.7358, 0.2587, 0.8878], ["F", "1a", 0.8146, 0.6658, 0.273], ["F", "1a", 0.9926, 0.2081, 0.2996]], "relaxed_in": "r²SCAN", "before_relaxation": {"source": "a calculated one from the Alexandria database", "space_group": "P1", "cell": {"a": 5.085, "b": 5.678, "c": 7.085, "alpha": 108.5, "beta": 107.46, "gamma": 90.76}, "sites": [["Zn", "1a", 0, 0, 0], ["Zn", "1a", 0.4945, 0.5364, 0.9895], ["Sn", "1a", 0.2232, 0.5885, 0.3959], ["Sn", "1a", 0.7814, 0.1809, 0.5689], ["F", "1a", 0.0433, 0.9478, 0.7027], ["F", "1a", 0.1544, 0.4373, 0.7144], ["F", "1a", 0.2705, 0.797, 0.1362], ["F", "1a", 0.3063, 0.316, 0.1096], ["F", "1a", 0.6767, 0.7372, 0.8684], ["F", "1a", 0.7257, 0.2508, 0.886], ["F", "1a", 0.8089, 0.6705, 0.2795], ["F", "1a", 0.9872, 0.2077, 0.3007]]}}, "values": {"formation_energy_eV_per_atom": -2.464, "energy_above_hull_meV_per_atom": 35, "cohesive_energy_eV_per_atom": 3.84, "band_gap_eV": 3.8, "gap_is_direct": false, "least_direct_gap_eV": 3.82, "density_g_per_cm3": 4.94, "volume_Å3_per_atom": 14.57, "magnetic_order": "none", "formation_energy_with_spin_orbit_eV_per_atom": -2.458, "band_gap_with_spin_orbit_eV": 3.78, "least_direct_gap_with_spin_orbit_eV": 3.8, "dimensions_of_bonding": 3, "is_polar": true, "nearest_neighbours_Å": {"Zn–F": 1.94, "Sn–F": 2.07}, "neighbours": {"Zn1 and Zn2": "6 F at 1.94 to 2.13 Å [ZnF₆ octahedron, uneven bonds, angles 75 to 107°]", "Sn1": "6 F (4 at 2.09 to 2.45 and 2 at 2.83 to 2.90 Å) [2 more F at 3.29 to 3.31 Å]", "Sn2": "4 F (3 at 2.07 to 2.21 and 1 at 2.50 Å) [SnF₄, all to one side, with angles of 70 to 157°]", "F1 and F7": "1 Sn at 2.07 to 2.09 Å and 1 Zn at 2.06 to 2.08 Å (Sn–F–Zn 107 to 135°)", "F2": "1 Zn at 2.05 Å and 2 Sn at 2.08 and 2.83 Å", "F3, F4 and F6": "2 Zn at 1.99 to 2.13 Å and 1 Sn at 2.21 to 2.45 Å", "F5": "2 Zn at 1.94 Å (132° apart)", "F8": "1 Zn at 2.08 Å and 2 Sn at 2.19 and 2.50 Å"}, "shortest_distances_of_other_pairs_Å": {"Zn–Sn": 3.35, "Zn–Zn": 3.55, "Sn–Sn": 3.74}, "lowest_mixture_of_other_formulas": [{"formula": "ZnF2", "space_group": "P4_2/mnm", "share_of_atoms": 0.5, "formation_energy_eV_per_atom": -2.591, "structure_is_from": "the Materials Project"}, {"formula": "SnF2", "space_group": "Pbcn", "share_of_atoms": 0.5, "formation_energy_eV_per_atom": -2.406, "structure_is_from": "our own calculations"}], "energy_above_that_mixture_meV_per_atom": 35}, "notes_on_the_results": {"notes": ["Through its 6 F, Zn1 shares edges with 2 Sn, and corners with 4 Zn (Zn–F–Zn 126 to 140°) and 3 Sn. Through its 6 F, Zn2 shares an edge with 1 Sn, and corners with 4 Zn (Zn–F–Zn 126 to 140°) and 4 Sn. Through its 6 F, Sn1 shares edges with 2 Zn and 1 Sn, and corners with 4 Zn and 1 Sn (Sn–F–Sn 111°). Through its 4 F, Sn2 shares edges with 1 Zn and 1 Sn, and corners with 3 Zn and 1 Sn (Sn–F–Sn 111°).", "Another structure of this formula, one from Alexandria in space group P-1, lies 16 meV per atom below the crystal. That structure has a formation energy of −2.479 eV per atom and 13.5 Å³ per atom, and is listed with 12 atoms in its primitive cell. On its own mesh of k-points, that structure's gap is 3.6 eV in r²SCAN.", "The SnF₂ in the mixture lies 4 meV per atom below a measured form, which is in space group C2/c (COD 1523455).", "No moments survive from a start with parallel spins.", "The band gap is indirect, from a point near k = (0.02, 0, −0.18) to a point near k = (0.01, 0.07, 0.46). The least direct gap lies at the zone-boundary point k = (0, 0, 0.5). Here k is in the reciprocal axes of the conventional cell."]}, "run_times": {"relaxation_and_ground_state": ["The learned potential PET-MAD, first guess at the structure, which DFT may not use (12 atoms): 12 s on 4 vCPUs (AMD EPYC).", "r²SCAN single point, 2 runs (12 atoms): 7 s (36 k-points) and 23 s (48 k-points, spin-polarised) on 4 vCPUs (AMD EPYC).", "r²SCAN relaxation, 3 runs (12 atoms): from 9 s (48 k-points, 5 steps) to 18 s (240 k-points, 2 steps) on 16 vCPUs, summing to 37 s.", "r²SCAN single point with band energies (12 atoms, 48 k-points, bands at 215 k-points): 17 s on 16 vCPUs (AMD EPYC).", "r²SCAN single point with band energies, 2 runs (12 atoms, 48 k-points): 15 s (bands at 52 k-points) and 17 s (bands at 30 k-points) on 4 vCPUs (AMD EPYC).", "r²SCAN+SOC single point with band energies (12 atoms, 36 k-points, bands at 16 k-points): 12 s on 16 vCPUs (AMD EPYC).", "Together these used 23 vCPU-minutes."]}}